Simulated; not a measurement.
{"formula": "C14H8Cu2N14", "space_group": "P2_1/c", "property": "Bader charges", "method": {"name": "r²SCAN+rVV10, with Bader's analysis of the density", "program": "our DFT code", "known_error": "In our tests on over 100 crystals, our DFT code's and VASP's mean charges of an element differed by 0.01 e in the median, and by about 0.3 e at most, in perchlorates, where our DFT code's match a calculation with all the electrons."}, "notes": ["Sites are numbered by element in the order of the structure's list, and are given only where an element's atoms differ by 0.05 e or more.", "A Bader charge is not an oxidation state: in a salt it's usually smaller, and in an alloy it also counts how the atoms share the space.", "Our own script averages the atoms' charges, and gives any maximum of the density on a bond between two like atoms of a non-metal or metalloid to those atoms.", "The remaining notes are on the crystal's structure and ground state.", "Without a U, the gap in r²SCAN+rVV10 of a compound with moments on an open d shell can be several times too narrow.", "r²SCAN+rVV10 can choose the wrong magnetic order, or give one to a crystal that really has none."], "caution": "The crystal's structure or ground state is in some doubt; see the notes after the results.", "structure": {"cell": {"a": 6.787, "b": 9.609, "c": 16.229, "beta": 117.5}, "sites": [["Cu", "4e", 0.161, 0.1572, 0.353], ["C", "4e", 0.074, 0.63, 0.0344], ["C", "4e", 0.1365, 0.5631, 0.9739], ["C", "4e", 0.1475, 0.7252, 0.5666], ["C", "4e", 0.2804, 0.6099, 0.3248], ["C", "4e", 0.3072, 0.1896, 0.7236], ["C", "4e", 0.478, 0.5795, 0.8346], ["C", "4e", 0.4641, 0.1683, 0.0281], ["N", "4e", 0.0627, 0.063, 0.4402], ["N", "4e", 0.1404, 0.6249, 0.2489], ["N", "4e", 0.2352, 0.2273, 0.7726], ["N", "4e", 0.3398, 0.5167, 0.8422], ["N", "4e", 0.359, 0.154, 0.66], ["N", "4e", 0.3683, 0.2384, 0.9631], ["N", "4e", 0.4378, 0.5803, 0.4057], ["H", "4e", -0.0274, 0.152, 0.9828], ["H", "4e", 0.156, 0.7062, 0.6344], ["H", "4e", 0.2477, 0.6122, 0.9519], ["H", "4e", 0.3094, 0.7048, 0.5705]], "relaxed_in": "r²SCAN+rVV10", "starting_structure": "a measured one from the Crystallography Open Database"}, "values": {"mean_charges_e": {"Cu": 1.26, "C": 1.2, "N": -1.42, "H": 0.08}, "charges_of_unlike_sites_e": {"C1": 0.57, "C2": 0.57, "C3": -0.02, "C4": 1.82, "C5": 1.82, "C6": 1.78, "C7": 1.82, "N1": -1.29, "N2": -1.4, "N3": -1.39, "N4": -1.4, "N5": -1.55, "N6": -1.41, "N7": -1.52, "H1": 0.05, "H2": 0.06, "H3": 0.14, "H4": 0.08}, "mean_basin_volumes_Å3": {"Cu": 10.0, "C": 8.1, "N": 17.7, "H": 6.3}}, "ground_state": {"method": "r²SCAN+rVV10", "program": "our DFT code", "energy_above_hull_meV_per_atom": 336, "magnetic_order": "antiferromagnetic"}, "notes_on_the_results": {"notes": ["The basins leave out 8% of the cell, where the density is under 0.001 electrons per bohr³.", "The remaining notes are on the crystal's structure and ground state.", "The crystal's relaxation moved far from the starting structure.", "Its cell's a ends 8% shorter than in the measured structure from which it began, which is beyond the usual error."]}, "run_times": {"this_property": ["Our DFT code, r²SCAN+rVV10 single point with Bader charges (76 atoms, 40 k-points, spin-polarised): 4.8 min on 16 vCPUs (Intel Xeon)."]}}